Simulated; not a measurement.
{"formula": "FeCoGaAl", "space_group": "I-4m2", "property": "orbital make-up of the electronic states", "method": {"name": "r²SCAN, with Löwdin's projections of the states", "program": "our DFT code", "known_error": "In our tests on 61 crystals, our DFT code and VASP agreed within 0.05 eV on a centre and 1 point on a share nine times in ten, but another choice of orbitals often changes a share by 10 to 60% of itself, and typically moves a centre by 0.1 eV, or by 0.3 for an early metal's d and 0.7 for a metal's p."}, "notes": ["Our DFT code projects the states on free atoms' orbitals, made orthogonal by Löwdin's method, and our own script averages over energy, so counts and shares are approximate.", "A shell's centre is the mean energy of the middle 80% of its filled states, over all its element's atoms, and its marks are the means around their 10% and 90% points. Its count includes its share of the bonds, so a formally empty shell has one too.", "Energies are from the Fermi level, and states are counted down to −12 eV, or −17 for Ga 4s, Ga 4p and Al 3p. A shell may have gaps between its marks, so its centre is a mean and needn't be a level. Weight in a distant band can pull a mark far out, and the centre too.", "Densities of states are of both spins, and are converged to about 5%, except beside narrow peaks and in dips. Those at the Fermi level are averaged over about 0.1 eV, so beside a steep edge they take in its tail.", "The rest of the states lies in shells that aren't named, such as most elements' outer s, or in no orbital, as between the atoms. Most metals' empty p shells aren't projected on, so their neighbours' counts and shares take in part of that weight.", "The remaining notes are on the crystal's structure and ground state.", "r²SCAN puts the magnetic metals Cr, Fe and Co too low in energy beside many of their compounds, so one that has been made can seem unstable, most of all where that element is among its competing phases.", "r²SCAN can give a metal moments that are too large, or that the real one lacks, and can choose the wrong order."], "caution": "The crystal's structure or ground state is in some doubt; see the notes after the results.", "values": {"filled_shells": {"Fe 3d": {"electrons_per_atom": 6.9, "centre_eV": -2.48, "lower_mark_eV": -4.6, "upper_mark_eV": -0.8}, "Co 3d": {"electrons_per_atom": 8.0, "centre_eV": -1.98, "lower_mark_eV": -3.9, "upper_mark_eV": -0.8}, "Ga 4s": {"electrons_per_atom": 1.0, "centre_eV": -8.0, "lower_mark_eV": -10.5, "upper_mark_eV": -4.3}, "Ga 4p": {"electrons_per_atom": 2.5, "centre_eV": -4.49, "lower_mark_eV": -8.2, "upper_mark_eV": -1.6}, "Al 3p": {"electrons_per_atom": 2.3, "centre_eV": -4.59, "lower_mark_eV": -9.3, "upper_mark_eV": -1.5}}, "states_at_the_fermi_level_per_eV_per_atom": 0.25, "mean_states_per_eV_per_atom_in_ranges_from_the_fermi_level": {"−1.5 to 0 eV": 0.94, "−0.3 to 0 eV": 0.25, "0 to 0.3 eV": 0.28, "0 to 1.5 eV": 0.56}, "shares_at_the_fermi_level_percent": {"Fe 3d": 38, "Co 3d": 37, "Ga 4p": 9, "Al 3p": 8, "Ga 4s": 1, "the rest": 7}, "states_at_the_fermi_level_per_eV_per_atom_of_its_element": {"Fe 3d": 0.38, "Co 3d": 0.37, "Ga 4s": 0.007, "Ga 4p": 0.094, "Al 3p": 0.078}}, "structure": {"cell": {"a": 3.903, "c": 6.315}, "sites": [["Fe", "2a", 0, 0, 0], ["Co", "2b", 0, 0, 0.5], ["Ga", "2c", 0, 0.5, 0.25], ["Al", "2d", 0, 0.5, 0.75]], "relaxed_in": "r²SCAN", "starting_structure": "a calculated one from the Alexandria database"}, "ground_state": {"method": "r²SCAN", "program": "our DFT code", "energy_above_hull_meV_per_atom": 101, "magnetic_order": "antiferromagnetic"}, "notes_on_the_results": {"notes": ["Within 1.5 eV of the Fermi level the density of states, per eV and atom and averaged over about 0.1 eV, is highest (1.91) at −1.25 eV. It stays above half of that from −2.28 to −0.98 eV, which reaches beyond those 1.5 eV. Within 1.5 eV of the Fermi level it is lowest (0.25) at −0.10 eV.", "The remaining notes are on the crystal's structure and ground state.", "The crystal's relaxation began in space group F-43m with 4 atoms in the primitive cell, and didn't keep that symmetry.", "Against the structure on which the magnetic orders were first compared, the lowest one's relaxation strains the crystal by up to 9.7%."]}, "run_times": {"this_property": ["Our DFT code, r²SCAN single point with density of states (8 atoms, 486 k-points, 3,179-point k-mesh for the density of states, spin-polarised): 58 s on 16 vCPUs (Intel Xeon)."]}}